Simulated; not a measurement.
{"formula": "PbSnWO6", "space_group": "P-31c", "property": "relaxed structure and formation energy", "method": {"name": "r²SCAN", "program": "dft", "known_error": "On oxides and halides in our tests, it missed measured formation enthalpies by 0.07 eV per atom and volumes by 1% on average. Its competing phases and elements may have used any of our builds. Put on one zero, their energies agreed within 0.13 meV per atom in nine of ten, but about one magnetic run in fifty ended in another state."}, "notes": ["A learned potential took the relaxation's first steps, and DFT finished it. No distortion of lower symmetry was looked for, except any that an order of spins or orbitals brings, so the crystal may be unstable against one.", "The values with spin–orbit coupling rest on a further run, with no atom moved. All the others leave it out. In our tests on four compounds of Pb, formation energies lay 0.12 eV per atom below measured enthalpies on average without the coupling, and 0.03 below with it.", "The hull is built from a list of measured and predicted phases of these elements, in the same method. Most of those were relaxed by a learned potential and then loosely by DFT, which in a few left the potential's cell as it was.", "In our tests the cohesive energies of 22 transition metals missed by 0.4 eV per atom on average, and a compound carries its elements' errors in proportion.", "Without spin–orbit coupling, which lowers free atoms of Tl, Pb, Bi and Po, the cohesive energy is too high.", "Our list of phases has no other structure of this formula, so none was compared.", "The gap in r²SCAN is typically 20 to 30% too narrow, by our tests."], "values": {"formation_energy_eV_per_atom": -1.905, "energy_above_hull_meV_per_atom": 108, "cohesive_energy_eV_per_atom": 5.36, "band_gap_eV": 1.72, "gap_is_direct": true, "least_direct_gap_eV": 1.72, "density_g_per_cm3": 7.68, "volume_Å3_per_atom": 14.55, "magnetic_order": "none", "formation_energy_with_spin_orbit_eV_per_atom": -1.856, "band_gap_with_spin_orbit_eV": 1.69, "least_direct_gap_with_spin_orbit_eV": 1.69, "dimensions_of_bonding": 3, "is_polar": false, "nearest_neighbours_Å": {"W–O": 1.93, "Sn–O": 2.06, "Pb–O": 2.57}, "neighbours": {"Pb": "6 O at 2.57 Å [PbO₆ octahedron]", "Sn": "6 O at 2.06 Å [SnO₆ octahedron, angles 75 to 98°]", "W": "6 O at 1.93 Å [WO₆ octahedron, angles 81 to 98°]", "O": "1 W at 1.93 Å, 1 Sn at 2.06 Å (W–O–Sn 102°) and 1 Pb at 2.57 Å"}, "shortest_distances_of_other_pairs_Å": {"Sn–W": 3.1}, "lowest_mixture_of_other_formulas": [{"formula": "PbWO4", "space_group": "I4_1/a", "share_of_atoms": 0.667, "formation_energy_eV_per_atom": -2.085, "structure_is_from": "the Materials Project"}, {"formula": "SnO2", "space_group": "P4_2/mnm", "share_of_atoms": 0.333, "formation_energy_eV_per_atom": -1.869, "structure_is_from": "the Materials Project"}], "energy_above_that_mixture_meV_per_atom": 108}, "structure": {"cell": {"a": 5.365, "c": 10.503}, "sites": [["Pb", "2b", 0, 0, 0], ["Sn", "2c", "1/3", "2/3", 0.25], ["W", "2d", "2/3", "1/3", 0.25], ["O", "12i", 0.0184, 0.3942, 0.6459]], "relaxed_in": "r²SCAN", "before_relaxation": {"source": "a calculated one from the Alexandria database", "space_group": "P-31c", "cell": {"a": 5.444, "c": 10.702}, "sites": [["Pb", "2b", 0, 0, 0], ["Sn", "2c", "1/3", "2/3", 0.25], ["W", "2d", "2/3", "1/3", 0.25], ["O", "12i", 0.0178, 0.3906, 0.6464]]}}, "notes_on_the_results": {"notes": ["Through its 6 O, Pb shares corners with 6 Sn and 6 W. Through its 6 O, Sn shares edges with 3 W, and corners with 6 Pb. Through its 6 O, W shares edges with 3 Sn, and corners with 6 Pb.", "The formation energy is relative to fcc Pb, grey Sn, bcc W and O₂ molecules.", "No moments survive from a start with parallel spins.", "The band gap is direct, at Γ."]}, "run_times": {"relaxation_and_ground_state": ["The learned potential PET-MAD, first guess at the structure, which DFT may not use (18 atoms): 15 s on 4 vCPUs (AMD EPYC).", "r²SCAN single point, 2 runs (18 atoms): 11 s (32 k-points) and 20 s (48 k-points, spin-polarised) on 4 vCPUs (Intel Xeon).", "r²SCAN relaxation (18 atoms, 48 k-points, 6 steps): 24 s on 4 vCPUs (Intel Xeon).", "r²SCAN relaxation (18 atoms, 196 k-points, 2 steps): 10 s on 16 vCPUs (Intel Xeon).", "r²SCAN single point with band energies, 2 runs (18 atoms, 48 k-points): 12 s (bands at 3 k-points) and 24 s (bands at 35 k-points) on 4 vCPUs (Intel Xeon).", "r²SCAN+SOC single point with band energies (18 atoms, 32 k-points, bands at 7 k-points): 12 s on 16 vCPUs (Intel Xeon).", "Together these used 13 vCPU-minutes."]}}